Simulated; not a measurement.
{"formula": "Mg6Pd5Sb", "space_group": "Immm", "property": "optical response and colour of a metal", "method": {"name": "r²SCAN", "program": "dft", "known_error": "In our tests on 21 metals, its reflectance near 633 nm missed the measured one by 4 percentage points in the median, but by 19 to 28 in copper, TiN and AuAl₂, and in an earlier test by 38 in VN."}, "notes": ["The spectrum is that of independent particles, without local fields or spin–orbit coupling. The free electrons' damping isn't calculated, but taken as 0.1 eV. The transitions between bands are smeared by 0.1 eV, and their lifetimes, which would smooth peaks and dips, are left out.", "A reflectance is a flat surface's at normal incidence, and the colour is that of its mirror reflection in daylight. They and ε are means over polarisations. The film is free-standing and has that mean ε, and the sunlight is AM1.5G. The sphere is far smaller than the wavelength, and a value for a range is a mean over photon energy.", "The lowest plasmon is taken as the first energy at which ε₁ rises through zero with an ε₂ under 2, or under 5 if that zero is sharp. The strongest peak of energy loss can lie far higher. Over 8 eV ε₁ often grazes zero, so the plasmon can be many eV wide, and another zero could have counted. Its energy hasn't been tested against measurement."], "structure": {"cell": {"a": 4.415, "b": 6.837, "c": 13.38}, "sites": [["Mg", "4g", 0, 0.2213, 0], ["Mg", "8l", 0, 0.2652, 0.3267], ["Pd", "2b", 0, 0.5, 0.5], ["Pd", "4i", 0, 0, 0.169], ["Pd", "4j", 0.5, 0, 0.3374], ["Sb", "2c", 0.5, 0.5, 0]], "relaxed_in": "r²SCAN", "starting_structure": "a calculated one from the Alexandria database"}, "values": {"unscreened_plasma_energy_of_free_electrons_eV": 5.02, "least_unscreened_plasma_energy_over_polarisations_eV": 4.79, "polarisation_of_plasmon_and_onset": "none, as they are those of the mean ε", "lowest_plasmon_eV": 13.64, "interband_onset_eV": null, "reflectance_percent": {"450 nm": 62, "550 nm": 66, "633 nm": 66, "650 nm": 67}, "permittivity_at_633_nm": {"ε1": -12, "ε2": 16}, "interband_ε2": {"0.5 eV": 115, "0.75 eV": 60, "1 eV": 37, "1.25 eV": 21, "1.5 eV": 18, "2 eV": 15, "3 eV": 7.5, "5 eV": 4.4}, "plasmonic_quality_−ε1/ε2_at_633_nm": 0.76, "colour_CIELAB": {"L*": 85, "a*": -1, "b*": 3, "C*": 3}, "sunlight_absorbed_by_an_opaque_piece_percent": 29, "daylight_through_a_10_nm_film_percent": 29, "width_of_hyperbolic_range_eV": 0.0, "absorption_of_a_small_sphere_in_water_um2_per_um3": {"400 to 700 nm": 22, "700 to 1350 nm": 4.4}, "mean_interband_ε2_from_800_to_2500_nm": 43}, "ground_state": {"method": "r²SCAN", "program": "dft", "energy_above_hull_meV_per_atom": 66, "magnetic_order": "none"}, "notes_on_the_results": {"notes": ["The free electrons' plasma energy is 5.02 eV (5.2 along a, 5.0 along b and 4.8 along c). The mean ε₁ first rises through zero at 9.60 eV, but with an ε₂ of 2.2 that is too damped to count as a plasmon. With such a loss a zero counts only if its width is under a fifth of its energy, and this one's width is more than that energy. The lowest zero that is sharp, or has little loss, is the plasmon at 13.64 eV.", "The mean ε₂ of the transitions between bands is already over 1 at 0.3 eV, the lowest energy that is looked at, so no onset is given. A clear window, in which it stays under 1 just above the plasmon, is looked for only where the plasmon lies under 5 eV.", "At 633 nm, by axis, ε is −4.0 + 12i along a, −14 + 16i along b and −18 + 19i along c. Depending on the polarisation, it reflects 54% along a, 71% along b and 74% along c, a contrast of 20 points.", "The absorption of a small sphere of it in water has no strong, clear peak between 0.5 and 5 eV, but rises to 108 μm² per μm³ by 5 eV. The sphere's plasmon needs ε₁ near −3.5 and a small ε₂."]}, "run_times": {"this_property": ["r²SCAN single point with independent-particle optics (12 atoms, 320 k-points, 160-point k-mesh for the optics, 171 bands, k·p interpolation between the k-points): 1.9 min on 4 vCPUs (AMD EPYC)."]}}